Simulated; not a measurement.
{"step": "SiCl2N(C(CH3)(NCH(CH3)2))(CH(CH3)2)* → SiClN(C(CH3)(NCH(CH3)2))(CH(CH3)2)* + Cl*", "face": "NiSi₂(111)", "about": "Part of a network of reactions for the thermal atomic layer deposition of NiSi2 on itself. The slab was cut from the crystal at rev-vdW-DF2's lattice (a = 5.437 Å), and is 10.9 Å thick, with its lowest 50% of atoms held and Si outermost. In rev-vdW-DF2 it had the lowest surface energy of 18 endings of 9 low-index faces that aren't polar, each in its smallest cell, at chemical potentials midway between those of the film's equilibria with its two neighbouring solids. In rev-vdW-DF2's tests of this slab with Cl, CO and an adatom, a finer k-mesh than the energies' moved an energy of adsorption by up to 0.02 eV (2.5%), a wider cell (where the site was the same) by 0.009 eV (1.1%), and more held layers by 0.01 eV (1.2%), where the percentages are of those energies' mean size.", "method": "Plane-wave PAW DFT in our DFT code. rev-vdW-DF2 made the structures and vibrations, from starts that learned potentials proposed, and r²SCAN+rVV10, optB88-vdW and RPBE are single points on those structures. optB88-vdW is close kin to rev-vdW-DF2, so their agreement shows little, and RPBE has no dispersion, so it binds large fragments too weakly. A star marks what is adsorbed. Each fragment is alone in its cell on a clean face, where a film that grows is crowded and rough. Energies are electronic, with no zero-point energy unless they say so. The slab is Ni48Si96, with its lowest 72 atoms held, in a cell of 1.54 nm² by 30 Å, with a dipole correction. Its k-mesh is 2×2 shifted for structures and 2×2 shifted for energies, which are extrapolated from a Gaussian smearing of 0.2 eV. Each energy had a search for lower electronic states. rev-vdW-DF2's also tested for a magnet, and the other methods have spin only where it found one. Wavenumbers are with the slab held still, so by the reduced mass the stretch of a bond to one of its atoms is too low, by up to about half where that atom is much the lighter. Reactants and products are each at their lowest found, and apart, from runs that aren't among those timed here. Atoms count as bonded within 1.22 times the sum of their covalent radii plus 0.1 Å, and hollows of different stacking aren't told apart.", "search": "The learned potential PET-MAD began 18 scans and 40 guesses with the bonds half made, and refined the lowest, which it also tried at 24 other places. Another learned potential climbed from 32 copies of the lowest tops. DFT tried 2 of the lowest paths, and a lower one may exist. Moves between sites and conformers are taken to be faster than the step. One calculator jumped between all these structures, which is the likely cause of any warning on its trajectory's energy.", "known_errors": ["Against 15 barriers of small molecules on Ru, Rh, Ir and NiAl, derived from measurements (three are those of functionals that match molecular beams, one of them RPBE), the mean absolute error was 0.41 eV (46% of the mean size) in rev-vdW-DF2, 0.50 (55%) in r²SCAN+rVV10, 0.35 (39%) in optB88-vdW and 0.16 (18%) in RPBE. On average rev-vdW-DF2 put the 7 from the gas 0.56 eV (77%) too low, the 5 splittings on the surface 0.29 eV (31%) too low and the 3 recombinations 0.28 eV (22%) too high. In rev-vdW-DF2, 29 differences between them of over 0.2 eV (0.87 on average) were 58% off, and 86% had the right sign. So rev-vdW-DF2 missed our pass mark (0.2 eV and 25%, with differences under 50% off and 85% right in sign). RPBE met it. Trends between faces are barely tested. No measured case had a halogen, a precursor or a large ligand, or was on Mo or a silicide.", "A random 162 steps were searched again on PET-MAD alone, about three times as hard and from another seed. In rev-vdW-DF2 its top was over 0.1 eV lower (about 14% of a typical barrier) in 24, and that much higher in 11. Only 10 of the lower ones were converged saddles that lead to the products, and those were at most 0.5 eV lower.", "As a test of the program alone, VASP made r²SCAN+rVV10 single points on the same structures for 1099 steps of smaller fragments without spin. Its barriers differed from our DFT code's by a mean 0.004 eV (0.6% of their mean size), and by at most 0.03."], "outcome": "The top is a saddle that was converged on DFT's forces, with a negative curvature along its mode. DFT relaxations from its two sides gave the structures before and after it. Those could stop at 0.05 eV/Å, so either may be a shelf and no true minimum.", "top_above_the_reactants_eV": {"rev-vdW-DF2": 0.26, "r²SCAN+rVV10": 0.34, "optB88-vdW": 0.36, "RPBE": 0.43, "range": "0.17 eV, 49% of their mean size (0.10 eV without RPBE)"}, "reaction_energy_eV": {"rev-vdW-DF2": -0.37, "r²SCAN+rVV10": -0.41, "optB88-vdW": -0.3, "RPBE": -0.42, "range": "0.12 eV, 32% of their mean size (0.11 eV without RPBE)", "signs": "agree"}, "rates": {"about": "By transition-state theory, at kT/h over the highest in free energy of the top and the two sides, with no tunnelling, diffusion or count of equivalent paths. Where two fragments meet, a constant is per site, and is to be multiplied by both coverages. The adsorbate's atoms vibrate harmonically on a rigid slab, with imaginary modes and those under 50 cm⁻¹ raised to that, which understates the entropy of what is loosely bound.", "°C": [200, 300, 400], "forward": {"rev-vdW-DF2_zero_point_change_to_the_top_eV": 0.01, "rev-vdW-DF2_prefactor_over_the_top_at_300_°C_per_s": "7.9e+11", "log10_rate_constant_per_s": {"rev-vdW-DF2": [9.1, 9.6, 9.9], "r²SCAN+rVV10": [8.2, 8.9, 9.3], "optB88-vdW": [8.0, 8.7, 9.2], "RPBE": [7.2, 8.1, 8.6], "range": [1.9, 1.5, 1.3], "range_without_RPBE": [1.1, 0.9, 0.7]}}, "backward": {"rev-vdW-DF2_zero_point_change_to_the_top_eV": 0.0, "rev-vdW-DF2_prefactor_over_the_top_at_300_°C_per_s": "9.4e+11", "log10_rate_constant_per_s": {"rev-vdW-DF2": [5.2, 6.4, 7.2], "r²SCAN+rVV10": [4.0, 5.4, 6.4], "optB88-vdW": [5.0, 6.2, 7.0], "RPBE": [2.9, 4.5, 5.6], "range": [2.3, 1.9, 1.6], "range_without_RPBE": [1.2, 1.0, 0.8]}}}, "in_rev-vdW-DF2": {"apart": {"SiCl2N(C(CH3)(NCH(CH3)2))(CH(CH3)2)*": "N to 1 Si; Si to 1 Si", "SiClN(C(CH3)(NCH(CH3)2))(CH(CH3)2)*": "N to 1 Si; Si to 1 Ni and 2 Si", "Cl*": "Cl to 1 Si"}, "along_the_path": {"before": {"eV_against_the_top_on_the_structures_mesh": -0.18, "parting_Si28–Cl30_Å": 2.14, "bonded": "N to 1 Si; Si to 1 Ni and 2 Si"}, "top": {"eV_against_the_top_on_the_structures_mesh": 0.0, "parting_Si28–Cl30_Å": 2.46, "bonded": "N to 1 Si; Si to 1 Ni and 2 Si; Cl to 1 Si"}, "after": {"eV_against_the_top_on_the_structures_mesh": -0.37, "parting_Si28–Cl30_Å": 3.61, "bonded": "N to 1 Si; Si to 1 Ni and 1 Si; Cl to 1 Si"}}, "at_the_top": {"bonds_to_the_slab_Å": {"N6–Si(s)": [1.92], "Si28–Ni(s)": [2.26], "Si28–Si(s)": [2.38, 2.91], "Cl30–Si(s)": [2.54]}, "own_bonds_Å": {"C1–C5": 1.5, "C5–N6": 1.33, "N6–C7": 1.5, "C7–C9": 1.53, "C7–C13": 1.53, "C5–N17": 1.35, "N17–C18": 1.51, "C18–C20": 1.54, "C18–C24": 1.53, "N17–Si28": 1.8, "Si28–Cl29": 2.13, "Si28–Cl30": 2.46}, "bader_charge_e": -0.49, "bader_charges_e": {"C1": 0.02, "C5": 1.03, "N6": -1.34, "C7": 0.29, "C9": 0.02, "C13": 0.02, "N17": -1.4, "C18": 0.3, "C20": 0.02, "C24": 0.02, "Si28": 1.71, "Cl29": -0.73, "Cl30": -0.64}, "work_function_eV": {"clean": 4.74, "with_it": 3.77}, "d_band_centre_of_the_bonded_atoms_when_clean_eV": -2.66, "largest_move_of_a_slab_atom_Å": 0.26, "wavenumbers_cm-1": "73i 36 49 65 71 84 110 116 121 138 148 157 173 175 183 199 206 214 234 238 247 275 283 309 337 395 401 422 435 454 478 511 572 579 719 773 835 880 903 914 916 934 940 996 1013 1023 1096 1104 1119 1124 1151 1159 1280 1287 1312 1345 1348 1354 1361 1371 1373 1411 1425 1428 1428 1429 1439 1443 1450 1453 1463 1467 1496 2869 2940 2941 2942 2950 2956 2990 3001 3004 3008 3010 3013 3024 3028 3041 3065 3137", "structure_Å": "C1 0.00 0.00 4.38; H2 -1.06 -0.28 4.28; H3 0.53 -0.85 4.82; H4 0.08 0.84 5.07; C5 0.59 0.34 3.04; N6 0.83 -0.62 2.15; C7 0.81 -2.07 2.55; H8 0.90 -2.58 1.58; C9 -0.48 -2.62 3.16; H10 -0.51 -2.59 4.26; H11 -1.37 -2.11 2.77; H12 -0.57 -3.68 2.86; C13 2.07 -2.46 3.32; H14 2.97 -2.20 2.74; H15 2.15 -1.97 4.30; H16 2.07 -3.55 3.47; N17 0.88 1.63 2.77; C18 0.25 2.79 3.52; H19 0.53 3.65 2.88; C20 0.86 3.07 4.91; H21 0.85 4.15 5.08; H22 1.90 2.73 4.97; H23 0.28 2.61 5.72; C24 -1.27 2.75 3.53; H25 -1.65 3.73 3.86; H26 -1.68 1.99 4.21; H27 -1.66 2.57 2.51; Si28 2.15 2.13 1.59; Cl29 3.21 3.67 2.61; Cl30 3.92 0.62 2.39; Si(s) 1.10 -0.43 0.25; Ni(s) 2.26 1.45 -0.56; Si(s) 4.52 1.41 0.06; Si(s) 1.04 3.54 0.03"}}, "notes": ["Whatever has over nine atoms other than H is in a wider cell than the rest. Each energy is taken against its own cell's clean slab."], "run_times": ["a search for a fragment's poses with the learned potential PET-MAD (174 atoms): 2,975 s on 16 vCPUs (Intel Xeon).", "a search for a step's saddles with the learned potential PET-MAD (174 atoms): 4,802 s on 16 vCPUs (Intel Xeon).", "rev-vdW-DF2 search for a saddle and its ends in our DFT code, with the learned potential PET-MAD choosing the steps (174 atoms): 2,997 s on 16 vCPUs (Intel Xeon).", "rev-vdW-DF2 relaxation of a slab in our DFT code (144 atoms): 56 s on 16 vCPUs (AMD EPYC).", "rev-vdW-DF2 single point on a slab in our DFT code, with a search for lower electronic states, 3 runs (144 to 174 atoms): 43 to 729 s each on 16 vCPUs (AMD EPYC).", "r²SCAN+rVV10 single point on a slab in our DFT code, with a search for lower electronic states, 2 runs (144 to 174 atoms): 228 to 229 s each on 16 vCPUs (AMD EPYC).", "optB88-vdW single point on a slab in our DFT code, with a search for lower electronic states, 2 runs (144 to 174 atoms): 49 to 163 s each on 16 vCPUs (AMD EPYC, Intel Xeon).", "RPBE single point on a slab in our DFT code, with a search for lower electronic states, 2 runs (144 to 174 atoms): 35 to 53 s each on 16 vCPUs (AMD EPYC).", "searches for saddles and their ends with a learned potential, and not DFT (174 atoms): 20 s on one shared H100.", "rev-vdW-DF2 force constants of an adsorbate by finite differences in our DFT code, 5 runs (174 atoms): 1,831 to 4,055 s each on 16 vCPUs (Intel Xeon)."]}